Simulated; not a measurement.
{"formula": "BaCu6P2", "space_group": "P4/mmm", "property": "electric field gradients and quadrupole couplings", "method": {"name": "r²SCAN", "program": "dft", "known_error": "In our tests on 74 crystals, 83 quadrupole couplings of various elements lay typically 10% from the measured ones, and within 25% four times in five, though small ones can be far off."}, "notes": ["The gradients are for atoms at rest. Vzz is the tensor's principal value of largest size. A coupling is the size of eQVzz/h, for the isotope's tabulated quadrupole moment Q (Stone, IAEA, INDC(NDS)-0833, 2021). A site's number counts its element's sites in the structure's order."], "caution": "Some of these results are doubtful; see the notes after them.", "structure": {"cell": {"a": 4.054, "c": 8.765}, "sites": [["Ba", "1a", 0, 0, 0], ["Cu", "1b", 0, 0, 0.5], ["Cu", "1d", 0.5, 0.5, 0.5], ["Cu", "4i", 0, 0.5, 0.3319], ["P", "2h", 0.5, 0.5, 0.2111]], "relaxed_in": "r²SCAN", "starting_structure": "a calculated one, made by putting other elements into a structure from the Materials Project or the Crystallography Open Database and relaxing it with the learned potential PET-OMat"}, "values": {"sites": {"Ba": {"Vzz_1e21_V_per_m2": -5.37, "asymmetry": 0.0, "isotope": "137Ba", "quadrupole_coupling_size_MHz": 30.6, "highest_NQR_line_MHz": 15.3}, "Cu1": {"Vzz_1e21_V_per_m2": 1.34, "asymmetry": 0.0, "Vzz_axis": "along c", "isotope": "63Cu", "quadrupole_coupling_size_MHz": 7.1, "highest_NQR_line_MHz": 3.55}, "Cu2": {"Vzz_1e21_V_per_m2": 0.14, "asymmetry": 0.0, "Vzz_axis": "along c (towards a neighbouring P)", "isotope": "63Cu", "quadrupole_coupling_size_MHz": 0.771, "highest_NQR_line_MHz": 0.386}, "Cu3": {"Vzz_1e21_V_per_m2": 3.22, "asymmetry": 0.98, "isotope": "63Cu", "quadrupole_coupling_size_MHz": 17.1, "highest_NQR_line_MHz": 9.83}, "P": {"Vzz_1e21_V_per_m2": 4.03, "asymmetry": 0.0}}}, "ground_state": {"method": "r²SCAN", "program": "dft", "energy_above_hull_meV_per_atom": 2, "magnetic_order": "none"}, "notes_on_the_results": {"notes": ["At Cu1, a coarser mesh of k-points changes the gradient by 6%.", "At Cu2, a coarser mesh of k-points changes the gradient by 27%.", "By Löwdin's projections, Cu1's d orbitals hold 9.85 electrons, and dxy + dx²−y² − (dxz + dyz)/2 − dz² is −0.01, with z along the axis of Vzz; Cu2's d orbitals hold 9.76 electrons, and dxy + dx²−y² − (dxz + dyz)/2 − dz² is +0.05, with z along the axis of Vzz; Cu3's d orbitals hold 9.75 electrons, and dxy + dx²−y² − (dxz + dyz)/2 − dz² is −0.05, with z along the axis of Vzz. These counts move charge from anions to cations, so they compare only between sites with like neighbours, and to about 0.03 electron. A positive imbalance makes Vzz more positive, but uneven p orbitals, which aren't counted, often outweigh it.", "At Ba and P, a coarser mesh of k-points may change the gradient by up to a quarter, or by 0.04 × 10²¹ V/m² where it is small.", "Where the asymmetry is near 1, Vzz's sign and axis say little."]}, "run_times": {"this_property": ["r²SCAN single point with electric field gradients (9 atoms, 2,700 k-points): 10 s on 16 vCPUs (AMD EPYC).", "r²SCAN single point with electric field gradients (9 atoms, 1,210 k-points): 33 s on 4 vCPUs (AMD EPYC).", "r²SCAN single point (9 atoms, 576 k-points): 24 s on 4 vCPUs (AMD EPYC).", "Together these used 6.5 vCPU-minutes."]}}